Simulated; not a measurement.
{"formula": "GdMnSbO6", "space_group": "P312", "property": "effective masses", "method": {"name": "r²SCAN+U without spin–orbit coupling or phonons, as the bare bands' conductivity masses, averaged over each edge's carriers at 300 K", "program": "The DFT code and BoltzTraP2 26.3.1"}, "notes": ["A carrier's mass is the harmonic mean over directions.", "The distance to the next band is the least at one k-point, among the states within 0.1 eV of the edge.", "The masses are averaged over magnetic domains.", "The moments are held in their order, which a real crystal may have lost at 300 K. Another order, even of nearly the same energy, can halve or double a heavy mass.", "These masses can depend strongly on the U, and with the same U two codes differed by a quarter in one of our tests. Real carriers in such a crystal may hop as small polarons, which are left out.", "The remaining notes are on the crystal's structure and ground state.", "In our tests on oxides, the gap in r²SCAN with a U missed measured ones by 0.5 eV on average, and was about as often too wide as too narrow.", "r²SCAN+U can choose the wrong magnetic order, or give one to a crystal that really has none."], "caution": "Some of these results are doubtful; see the notes after them.", "structure": {"cell": {"a": 5.093, "c": 4.969}, "sites": [["Gd", "1a", 0, 0, 0], ["Mn", "1d", "1/3", "2/3", 0.5], ["Sb", "1f", "2/3", "1/3", 0.5], ["O", "6l", 0.0108, 0.3714, 0.2841]], "relaxed_in": "r²SCAN+U (U = 1.7 eV on Mn)", "starting_structure": "a guess, made by putting other elements into another crystal's structure, and relaxing or resizing it with learned potentials"}, "values": {"electron_mass_mₑ": 8.7, "electron_masses_by_direction_mₑ": {"in the ab plane": 8.9, "along c": 8.4}, "electron_density_of_states_mass_mₑ": 12, "effective_density_of_conduction_states_at_300_K_per_cm3": 1.1e+21, "distance_to_the_next_conduction_band_of_its_spin_eV": 0.05, "hole_mass_mₑ": 3.4, "hole_masses_by_direction_mₑ": {"in the ab plane": 4.9, "along c": 2.1}, "hole_density_of_states_mass_mₑ": 3.3, "effective_density_of_valence_states_at_300_K_per_cm3": 1.5e+20, "distance_to_the_next_valence_band_of_its_spin_eV": 0.07}, "ground_state": {"method": "r²SCAN+U", "program": "dft", "energy_above_hull_meV_per_atom": 0, "magnetic_order": "antiferromagnetic"}, "notes_on_the_results": {"notes": ["The magnetic cell is twice as large as the crystal's primitive cell. That folds the bands, so the next band can be the same one, brought from another wavevector."], "on_the_method": {"known_error": "We have no test on magnets or on bands as narrow as its electrons' and holes', whose masses depend strongly on the functional and the U, and whose real carriers often hop as small polarons."}}, "run_times": {"this_property": ["r²SCAN+U single point with band energies, 5 runs (18 atoms, 256 k-points, spin-polarised): from 36 s (bands at 1 k-point) to 1.8 min (bands at 320 k-points) on 16 vCPUs (AMD EPYC), summing to 6.6 min.", "BoltzTraP2, band interpolation and Boltzmann transport (18 atoms, 14 bands, 385 irreducible k-points): 9 s on 4 vCPUs (AMD EPYC).", "Together these used 1.8 vCPU-hours."]}}